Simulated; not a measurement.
{"formula": "Mn2P3", "space_group": "C2/m", "property": "relaxed structure and formation energy", "method": {"name": "r²SCAN", "program": "dft", "known_error": "On magnetic metals in our tests, it missed measured formation enthalpies by 0.08 eV per atom and volumes by 2% on average. Its competing phases and elements may have used any of our builds. Put on one zero, their energies agreed within 0.13 meV per atom in nine of ten, but about one magnetic run in fifty ended in another state."}, "notes": ["A learned potential took the relaxation's first steps, and DFT finished it. No distortion of lower symmetry was looked for, except any that an order of spins or orbitals brings, so the crystal may be unstable against one.", "The hull is built from a list of measured and predicted phases of these elements, in the same method. Most of those were relaxed by a learned potential and then loosely by DFT, which in a few left the potential's cell as it was.", "In our tests the cohesive energies of 22 transition metals missed by 0.4 eV per atom on average, and a compound carries its elements' errors in proportion.", "A label such as Mn1 counts that element's sites, in the structure's order.", "The formation energy is relative to antiferromagnetic δ-Mn (lower in r²SCAN than its usual form) and black P (measured enthalpies usually start from red P or else from white P, which lies higher).", "Our list of phases has no other structure of this formula, so none was compared.", "r²SCAN can give a metal moments that are too large, or that the real one lacks, and can choose the wrong order."], "caution": "Some of these results are doubtful; see the notes after them.", "structure": {"cell": {"a": 11.453, "b": 3.336, "c": 8.407, "beta": 122.47}, "sites": [["Mn", "4i", 0.1399, 0, 0.3583], ["Mn", "4i", 0.2462, 0, 0.1331], ["P", "4i", 0.0992, 0, 0.8197], ["P", "4i", 0.3813, 0, 0.4642], ["P", "4i", 0.396, 0, 0.8681]], "relaxed_in": "r²SCAN", "before_relaxation": {"source": "a calculated one from the Alexandria database", "space_group": "C2/m", "cell": {"a": 11.733, "b": 2.932, "c": 8.611, "beta": 123.73}, "sites": [["Mn", "4i", 0.1381, 0, 0.3567], ["Mn", "4i", 0.2503, 0, 0.1364], ["P", "4i", 0.0885, 0, 0.8227], ["P", "4i", 0.3832, 0, 0.4567], ["P", "4i", 0.3978, 0, 0.8673]]}}, "values": {"formation_energy_eV_per_atom": -0.422, "energy_above_hull_meV_per_atom": 66, "cohesive_energy_eV_per_atom": 3.74, "band_gap_eV": 0.0, "states_at_fermi_level_per_eV_per_atom": 0.24, "unenhanced_sommerfeld_coefficient_mJ_per_K2_per_mol_of_atoms": 0.56, "density_g_per_cm3": 4.97, "volume_Å3_per_atom": 13.55, "magnetic_order": "antiferromagnetic", "kind_of_order_is_decided_in_this_method": true, "net_moment_μB_per_formula_unit": 0.0, "dimensions_of_bonding": 3, "is_polar": false, "nearest_neighbours_Å": {"P–P": 2.22, "Mn–P": 2.24}, "neighbours": {"Mn1": "6 P at 2.31 to 2.41 Å and 3 Mn (1 at 2.75 and 2 at 2.89 Å) [MnP₆ octahedron, angles 81 to 105°]", "Mn2": "6 P at 2.24 to 2.35 Å and 3 Mn (1 at 2.75 and 2 at 2.83 Å) [MnP₆ octahedron, angles 81 to 103°]", "P1": "4 Mn (1 at 2.24 and 3 at 2.31 Å)", "P2": "4 Mn (2 at 2.34, 1 at 2.35 and 1 at 2.41 Å) and 1 P at 2.45 Å", "P3": "1 P at 2.22 Å and 4 Mn (2 at 2.33 and 2 at 2.39 Å)"}, "lowest_mixture_of_other_formulas": [{"formula": "MnP", "space_group": "Pnma", "share_of_atoms": 0.667, "formation_energy_eV_per_atom": -0.558, "structure_is_from": "the Materials Project"}, {"formula": "MnP4", "space_group": "P-1", "share_of_atoms": 0.333, "formation_energy_eV_per_atom": -0.347, "structure_is_from": "the Materials Project"}], "energy_above_that_mixture_meV_per_atom": 66}, "notes_on_the_results": {"notes": ["The states at the Fermi level are averaged over about 0.1 eV. Its bands overlap so little that this average may be what gives it most of them, so they and the Sommerfeld coefficient are only rough.", "Through its 6 P, each Mn shares a face with 1 Mn, edges with 4 Mn, and corners with 7 Mn (Mn–P–Mn 122 to 132°).", "It has no gap, as the valence and conduction bands overlap, by at least 0.09 eV."]}, "run_times": {"relaxation_and_ground_state": ["The learned potential PET-OMat, first guess at the structure, which DFT may not use (10 atoms): 8 s on 4 vCPUs (AMD EPYC).", "r²SCAN single point, 3 runs (10 atoms): from 8 s (288 k-points, light settings) to 18 s (80 k-points, spin-polarised) on 4 vCPUs (AMD EPYC), summing to 38 s.", "r²SCAN single point, 56 runs (spin-polarised): from 6 s (10 atoms, 288 k-points, light settings) to 24 s (20 atoms, 144 k-points, light settings) on 16 vCPUs (AMD EPYC), summing to 11 min.", "r²SCAN relaxation, 22 runs (spin-polarised): from 10 s (10 atoms, 300 k-points, 2 steps) to 51 s (20 atoms, 180 k-points, 11 steps) on 16 vCPUs (AMD EPYC), summing to 8.2 min.", "r²SCAN single point with band energies, 3 runs (10 atoms, 735 k-points, spin-polarised): from 27 s (bands at 33 k-points) to 50 s (bands at 432 k-points) on 16 vCPUs (AMD EPYC), summing to 1.8 min.", "Together these used 5.5 vCPU-hours."]}}